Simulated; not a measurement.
{"formula": "ScZrRu2", "space_group": "Fm-3m", "property": "plasma frequency and Fermi velocity", "method": {"name": "r²SCAN", "program": "The DFT code and BoltzTraP2 26.3.1", "known_error": "In our tests on 28 metals, its plasma frequencies missed the measured ones by 13% in the median and were mostly too high, most of all in the magnets Fe and FeSn, at 1.7 and 2.6 times the measured."}, "notes": ["BoltzTraP2 interpolated the bands from 120 irreducible k-points. The sums over the Fermi surface are at 300 K, without spin–orbit coupling. The plasma frequency is Drude's, unscreened. All electrons are taken to have one mean free path λ, which isn't calculated. Correlations that make electrons heavier are left out."], "values": {"plasma_frequency_eV": 6.0, "rms_fermi_velocity_1e5_m_per_s": 7.73, "resistivity_times_mean_free_path_1e-16_ohm_m2": 10.9}, "structure": {"cell": {"a": 6.447}, "sites": [["Sc", "4a", 0, 0, 0], ["Zr", "4b", 0.5, 0.5, 0.5], ["Ru", "8c", 0.25, 0.25, 0.25]], "relaxed_in": "r²SCAN", "starting_structure": "a calculated one from the Materials Project"}, "ground_state": {"method": "r²SCAN", "program": "dft", "energy_above_hull_meV_per_atom": 0, "magnetic_order": "none"}, "notes_on_the_results": {"notes": ["On their own k-mesh, these sums have 0.39 states per eV and atom at the Fermi level."]}, "run_times": {"this_property": ["r²SCAN single point with band energies, 3 runs (4 atoms, 9×9×9 k-mesh): from 7 s (bands at 47 k-points) to 14 s (bands at 320 k-points) on 4 vCPUs, summing to 31 s.", "BoltzTraP2, band interpolation and Boltzmann transport, 2 runs (4 atoms, 3 bands): 9 s (47 irreducible k-points) and 9 s (120 irreducible k-points) on 4 vCPUs (AMD EPYC).", "Together these used 3.3 vCPU-minutes."]}}